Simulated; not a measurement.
{"formula": "Mn2SnF8", "space_group": "C2/m", "property": "magnetic ordering temperature, exchange couplings and magnons", "method": {"name": "r²SCAN+U (U = 1.7 eV on Mn) fit to collinear orders' energies, with a classical Monte Carlo", "program": "The DFT code and UppASD 6.0.2", "known_error": "On oxides and fluorides with a U it was mostly too low, and came within a quarter of the measured ordering temperature for 7 of 9 in our first test but only 1 of 11 in a second, where it gave 0.1 to 2 times the measured one, and it was far too high for a ferromagnetic iodide."}, "notes": ["These values belong to the calculated collinear order, which may well not be the real one, and another order would have others.", "The couplings are from the energies of collinear orders, with the relaxed crystal held. 19 runs were made, in cells of up to 22 atoms. The k-meshes have 32 to 64 points.", "The model leaves out anisotropy, which can hold a collinear order against a small gain.", "The Curie–Weiss temperature is much rougher than an ordering temperature, and can have the wrong sign where couplings compete.", "A coupling's neighbours are the number of such pairs that an atom of its first site has, on average.", "With the same couplings, quantum spins S would have mean-field and Curie–Weiss temperatures (S + 1)/S times as large as these classical ones.", "With a U the couplings and magnons may still be too strong. Classical spins order too low, which can hide that in the temperature.", "The values leave out spin–orbit coupling.", "The remaining notes are on the crystal's structure and ground state.", "In our tests on five chlorides and bromides, the gap in r²SCAN with a U was up to 1.5 eV too narrow. We have tested no fluoride, whose gap may be several eV too narrow.", "r²SCAN+U can choose the wrong magnetic order, or give one to a crystal that really has none."], "caution": "Some of these results are doubtful; see the notes after them.", "structure": {"cell": {"a": 9.193, "b": 7.054, "c": 4.43, "beta": 104.09}, "sites": [["Mn", "4i", 0.3584, 0, 0.6703], ["Sn", "2a", 0, 0, 0], ["F", "4i", 0.1388, 0, 0.7296], ["F", "4i", 0.4075, 0, 0.2171], ["F", "8j", 0.1289, 0.1998, 0.2443]], "relaxed_in": "r²SCAN+U (U = 1.7 eV on Mn)", "starting_structure": "a calculated one from the Alexandria database"}, "values": {"neel_temperature_K": null, "mean_field_temperature_K": null, "curie_weiss_temperature_K": -20, "model_keeps_the_order": false, "magnon_bandwidth_meV": null, "mean_spins_with_what_they_induce_μB": {"Mn": 5.0}, "chief_couplings": [{"pair": "Mn–Mn", "distance_Å": 3.31, "neighbours": 1, "spins": "parallel", "J_meV": 1.53}, {"pair": "Mn–Mn", "distance_Å": 3.41, "neighbours": 1, "spins": "opposed", "J_meV": 0.33}, {"pair": "Mn–Mn", "distance_Å": 4.15, "neighbours": 2, "spins": "half opposed", "J_meV": -0.21}, {"pair": "Mn–Mn", "distance_Å": 4.43, "neighbours": 2, "spins": "opposed", "J_meV": -2.42}, {"pair": "Mn–Mn", "distance_Å": 5.27, "neighbours": 2, "spins": "half opposed", "J_meV": -0.34}, {"pair": "Mn–Mn", "distance_Å": 5.79, "neighbours": 4, "spins": "half opposed", "J_meV": -0.19}, {"pair": "Mn–Mn", "distance_Å": 6.39, "neighbours": 1, "spins": "opposed", "J_meV": 0.02}, {"pair": "Mn–Mn", "distance_Å": 7.05, "neighbours": 2, "spins": "opposed", "J_meV": -0.21}]}, "ground_state": {"method": "r²SCAN+U", "program": "dft", "energy_above_hull_meV_per_atom": 44, "magnetic_order": "antiferromagnetic"}, "notes_on_the_results": {"notes": ["They are fitted to E = −Σ J e·e over pairs of unit vectors, so a positive J favours parallel spins. There are 9 couplings, out to 7.1 Å, which take in those of longer bonds. Of the couplings, 1 is too small to tell from none, and taken as none. The fit has no separate term for 2 bonds within that reach, the shortest at 6.78 Å, so their couplings are either missing or taken in by others. The fit misses the energies by 0.01 meV per spin, where those energies span 7.0 meV per spin.", "All of one atom's couplings add up to: Mn +6.44 meV. In such a sum each counts as positive where it favours this order. In the model, parallel spins lie 5.8 meV per spin above this order, with the structure held.", "Cooled in UppASD, the model ends in a spiral or canted state, 0.06 meV per spin below this order. That gain is 1.8% of the cooled state's energy. In that state the Mn–Mn pairs at 5.27 Å that are opposed in this order have a mean cosine of +0.31, and the Mn–Mn pairs at 5.79 Å that are parallel in this order have a mean cosine of −0.31.", "In a classical Monte Carlo (UppASD) the cooled state orders at 11 K, against 25 K in mean field. Since that state isn't the collinear order that was calculated, neither of its temperatures is given as a value."]}, "run_times": {"this_property": ["r²SCAN+U single point, 6 runs (22 atoms, spin-polarised): from 8 s (32 k-points) to 12 s (40 k-points) on 16 vCPUs (AMD EPYC), summing to 58 s.", "r²SCAN+U single point, 13 runs (spin-polarised): from 13 s (11 atoms, 64 k-points) to 32 s (22 atoms, 36 k-points) on 4 vCPUs (AMD EPYC), summing to 4.7 min.", "UppASD, classical Heisenberg Monte Carlo temperature scan with the model's ground state (4 spins and 30 couplings per cell, supercells of some thousands of spins): 53 s on 16 vCPUs (AMD EPYC).", "Together these used 49 vCPU-minutes."]}}